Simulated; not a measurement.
{"formula": "Sc3CuO", "space_group": "Cmcm", "property": "surface energy and work function", "of": {"face": "(0 1 0)", "terminations": ["half a plane of Sc, with 2 O at 0.65 Å beneath it as cut", "half a plane of Sc, with 2 Sc at 0.80 Å beneath it as cut"]}, "method": {"name": "r²SCAN on a slab", "program": "dft", "known_error": "In our r²SCAN tests, work functions were 0.2 eV too low on average and up to 0.7 (37 faces of 16 crystals), and five elements' mean surface energies within 21% of measurement; compounds' are untested."}, "notes": ["The slab was started in the crystal's magnetic order, and no other was tried at the face.", "The surface stress is rough: in our test on one face of a metal, it went from 0.8 to 1.9 N/m with the mesh and the thickness.", "The cut leaves half of one plane on each side, and a face that ends in a whole plane can have very different values.", "The cut breaks 35.1 Sc–Sc (3.08 to 3.25 Å), 17.5 Sc–O (2.25 to 2.26 Å) and 3.5 Sc–Cu (2.70 Å) bonds per nm², for the two new faces together.", "The slab's two sides differ, so its energy and stress are their means, and any pair of numbers is in the order of the terminations.", "The slab is bare and stoichiometric. A learned potential (PET-OMat) chose its cut and starting positions, from which r²SCAN relaxed it, with its middle held. A reconstruction may have been missed, and no other thickness was tried.", "The remaining notes are on the crystal's structure and ground state.", "r²SCAN binds monovalent Cu in oxides too weakly against divalent Cu and the metal, by about 0.1 eV for each Cu atom in our test against measurement. So it makes Cu₂O unstable against CuO and Cu, though the real one is stable."], "caution": "The crystal's structure or ground state is in some doubt; see the notes after the results.", "structure": {"cell": {"a": 3.29, "b": 11.266, "c": 8.659}, "sites": [["Sc", "4c", 0, 0.0579, 0.25], ["Sc", "8f", 0, 0.3713, 0.06], ["Cu", "4c", 0, 0.7477, 0.25], ["O", "4a", 0, 0, 0]], "relaxed_in": "r²SCAN", "starting_structure": "a calculated one from the Alexandria database", "slab": {"atoms": 40, "thickness_A": 11.3, "surface_cell": {"a": 3.29, "b": 17.32, "gamma": 90.0}}}, "values": {"mean_surface_energy_J_per_m2": 1.47, "work_function_eV": [2.89, 3.19], "mean_tensile_surface_stress_averaged_over_directions_N_per_m": 0.1, "outer_atoms_move_out_from_slab_middle_A": [{"Sc": -0.15}, {"Sc": -0.22}]}, "ground_state": {"method": "r²SCAN", "program": "dft", "energy_above_hull_meV_per_atom": 60, "magnetic_order": "none"}, "notes_on_the_results": {"notes": ["Another cut of this face gives 1.6 J/m², as the mean of its two sides.", "The remaining notes are on the crystal's structure and ground state.", "The crystal lies 60 meV per atom above another structure of this formula, one from our own calculations in space group R-3c."]}, "run_times": {"this_property": ["The learned potential PET-OMat, first guess at the structure, which DFT may not use (10 atoms): 10 s on 4 vCPUs (AMD EPYC).", "The learned potential PET-OMat, screening and relaxations of candidate slabs, 3 runs (at most 96 atoms): from 32 s (1 face) to 3.1 min (13 faces) on 16 vCPUs (AMD EPYC), summing to 4.4 min.", "r²SCAN relaxation in a fixed cell, 5 runs (spin-polarised, cell with vacuum): from 97 s (20 atoms, 55 k-points, 5 steps) to 4.8 min (50 atoms, 25 k-points, 5 steps) on 16 vCPUs (AMD EPYC), summing to 20 min.", "r²SCAN single point, 10 runs (spin-polarised): from 81 s (10 atoms, 1,428 k-points) to 7.2 min (20 atoms, 170 k-points, cell with vacuum) on 16 vCPUs (AMD EPYC), summing to 35 min.", "Together these used 16 vCPU-hours.", "These runs were for 5 cuts of its faces together."]}}